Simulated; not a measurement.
{"title": "On CuCl₂(001), one Cu atom takes 1 I in exchange for the surface's halide", "sort": "ligand exchange", "process": "A model of a step in thermal atomic layer etching. Materials and reagents are varied systematically, so this pair needn't be a known or workable etch.", "surface": "CuCl₂(001). The reacting atom is one of the top Cu atoms, chosen for its low coordination. It starts with 4 Cl as neighbours, of which no Cl is terminal.", "notation": "Each energy is that of its equation's right side less the left, so it's negative where energy is released. What isn't in square brackets is a gas.", "series": [{"series": "On chlorides, heavier halides and chlorinated surfaces, a metal atom takes 1 I in exchange for the surface's halide", "what_changes": "the surface", "here": "CuCl₂(001)"}, {"series": "On CuCl₂(001), one Cu atom takes 1 of an anionic ligand in exchange for the surface's halide", "what_changes": "the ligand", "here": "I"}, {"series": "On CuCl₂(001), one Cu atom takes one I after another", "what_changes": "their number", "here": 1}], "method": {"slab": "The slab was cut from the crystal, at r²SCAN+rVV10's lattice, as a stoichiometric and nonpolar one whose ending the learned potential PET-MAD chose. Both its sides were relaxed in r²SCAN+rVV10 before its lowest atoms were held. Its ions start in high spin, all parallel. The searches for lower electronic states keep that order, and no Hubbard U is used. For this record DFT relaxed all but the 30 held atoms of the slab's 90 (Cu₃₀Cl₆₀), in a periodic cell of 13.04 by 13.04 Å at 101° (1.67 nm²) that is 27.5 Å high.", "dft": "Plane-wave PAW DFT in our DFT code, with a cutoff of 570 eV (around which the plane waves fade out), the Γ point alone, Gaussian smearing of 0.02 eV and a dipole correction. Each gas is one molecule in a box, at the same cutoff. Structures were converged on r²SCAN+rVV10's own forces, to 0.03 eV/Å unless a doubt says otherwise, by our optimiser, in which a learned potential only chooses the next point. Each energy is then a single point with a search for lower electronic states, magnetic ones included. The values in HSE06-D3(BJ), rev-vdW-DF2 and RPBE are such single points on r²SCAN+rVV10's structures, and not those methods' own minima or saddles. RPBE has no dispersion term, so can put a state that dispersion binds, as it does a large adsorbed molecule, far too high.", "search": "Each changed surface was searched with the potential PET-MAD-S 1.6, learned from r²SCAN without spin, with D3(BJ) added, in 144 to 480 relaxations from random starts, short hot dynamics, ligands placed anew and hops of anions. The lowest forms were then annealed and ranked again by a second learned potential, for further starts. Only forms in which every ligand is whole and bonded to the reacting atom, and no other metal atom has moved by over 1.6 Å, were counted. Those counts include a deeper search, from new starts and with more moves of anions, for the surface without its Cu atom and 2 Cl. The vacancy was also searched without the limit on moves, which gained 0.1 eV at most. Molecules' shapes and spins were searched with the learned potential OrbMol-v2. DFT relaxed the lowest one or few of each, and its own lowest is given. A lower form may exist.", "crystal": "The bulk crystal is CuCl₂ in the space group C2/m, relaxed in r²SCAN+rVV10, with a 7×7×4 mesh of k-points. It starts as a ferromagnet, and its largest moment in μB ends at 0.7 in HSE06-D3(BJ), 0.5 in RPBE, 0.5 in rev-vdW-DF2 and 0.6 in r²SCAN+rVV10."}, "known_errors": ["This sort missed our check against the temperatures at which chlorosilanes and TiCl₄ begin to etch fluoride powders, which tests only an order. Over 17 cases, the energy of an atom's whole removal from one flat face in r²SCAN+rVV10 put 28 of 38 like pairs (74%) in the measured order, where the mark was 75% and chance gives 50%. Those cases rest on seven slabs, and no other ligand or sort of surface was tested.", "A search with twice the effort and another seed led DFT to a form of one of the changed surfaces over 0.1 eV lower in 11 of 46 repeated cases (by up to 1.33 eV). Those repeats were made without any deeper search. On halides, slabs with 1.5 to 2.1 times the atoms changed 12 cases' energies by 0.076 eV on average (2.1% of their mean size), and by at most 0.22. VASP, on the same structures and where it found the same total moments, changed 26 cases' energies by 0.035 eV on average (1.3% of their mean size), and by at most 0.18. A finer k-mesh changed 24 cases' energies by 0.007 eV on average (0.2% of their mean size), and by at most 0.08.", "With two or more ligands on the atom, one search alone can miss a far lower form. ", "Molecules and crystals passed our check of the changes between like cases, against measured or tabulated enthalpies, which include the vibrations that these energies lack. r²SCAN+rVV10's mean errors, with their shares of the enthalpies' mean size, were 0.17 eV (5%) for 19 sublimations of halides, 0.10 eV (9%) for 13 gaseous dimers and adducts, 0.31 eV (33%) for 9 gas reactions that each exchange two to four F for Cl (half of it from InF₃ alone) and 0.33 eV (35%) for 4 reactions that form gaseous acetylacetonates. In the first two groups its values mostly lie above the enthalpies. On r²SCAN+rVV10's structures the four shares were 4, 8, 50 and 52% in HSE06-D3(BJ); 11, 10, 39 and 46% in rev-vdW-DF2; 43, 42, 41 and 53% in RPBE; 4, 5, 35 and 24% in ωB97M-V.", "Energies are electronic ones, extrapolated to no smearing, with no zero-point, thermal or entropy terms and no spin–orbit coupling. They hold for this slab and coverage, and the slab's size wasn't varied for this case.", "These are differences between minima. No barrier was calculated, nor any decomposition of the ligands, and each gas is the one written molecule, though some would condense or form larger ones."], "values": [{"quantity": "energy to take up the last ligand from its acid", "definition": "[the starting surface] + HI → [the surface with 1 I on its Cu atom and 1 Cl fewer] + HCl", "eV": {"r²SCAN+rVV10": -0.19, "HSE06-D3(BJ)": -0.3, "rev-vdW-DF2": -0.31, "RPBE": -0.08}, "agreement": "The 3 methods with dispersion agree on the sign, and span 0.12 eV, or 63% of r²SCAN+rVV10's value. RPBE, without dispersion, has the same sign as r²SCAN+rVV10."}, {"quantity": "energy for the atom to leave with its ligands", "definition": "[the surface with 1 I on its Cu atom and 1 Cl fewer] → [the surface without its Cu atom and 2 Cl] + CuClI", "eV": {"r²SCAN+rVV10": 3.33, "HSE06-D3(BJ)": 3.6, "rev-vdW-DF2": 2.66, "RPBE": 0.89}, "agreement": "The 3 methods with dispersion agree on the sign, and span 0.94 eV, or 28% of r²SCAN+rVV10's value. RPBE, without dispersion, has the same sign as r²SCAN+rVV10."}, {"quantity": "energy for the atom to leave as its plain halide", "definition": "[the starting surface] → [the surface without its Cu atom and 2 Cl] + CuCl₂", "eV": {"r²SCAN+rVV10": 3.57, "HSE06-D3(BJ)": 3.71, "rev-vdW-DF2": 2.79, "RPBE": 1.26}, "agreement": "The 3 methods with dispersion agree on the sign, and span 0.92 eV, or 26% of r²SCAN+rVV10's value. RPBE, without dispersion, has the same sign as r²SCAN+rVV10."}, {"quantity": "energy of the whole removal from this site", "definition": "[the starting surface] + HI → [the surface without its Cu atom and 2 Cl] + CuClI + HCl", "eV": {"r²SCAN+rVV10": 3.15, "HSE06-D3(BJ)": 3.29, "rev-vdW-DF2": 2.35, "RPBE": 0.81}, "agreement": "The 3 methods with dispersion agree on the sign, and span 0.94 eV, or 30% of r²SCAN+rVV10's value. RPBE, without dispersion, has the same sign as r²SCAN+rVV10."}, {"quantity": "energy of the whole removal from the bulk crystal", "definition": "[one Cu atom's share of the bulk crystal] + HI → CuClI + HCl", "eV": {"r²SCAN+rVV10": 1.59, "HSE06-D3(BJ)": 1.7, "rev-vdW-DF2": 1.12, "RPBE": 0.08}, "agreement": "The 3 methods with dispersion agree on the sign, and span 0.58 eV, or 36% of r²SCAN+rVV10's value. RPBE, without dispersion, has the same sign as r²SCAN+rVV10."}], "notes": ["In 4 of the slabs the program warned of a lower magnetic state than the order that is kept.", "In RPBE and rev-vdW-DF2 a slab has next to no gap where r²SCAN+rVV10 gives it one, so those values are less sure.", "HSE06-D3(BJ)'s values are less sure, since the program warned of the surface with 1 I on its Cu atom and 1 Cl fewer and the surface without its Cu atom and 2 Cl (lower energy magnetic state).", "rev-vdW-DF2's values are less sure, since the program warned of the starting surface, the surface with 1 I on its Cu atom and 1 Cl fewer, the surface without its Cu atom and 2 Cl, CuClI and CuCl₂ (lower energy magnetic state, saddle point, unconfirmed state, fractionally occupied shell).", "RPBE's values are less sure, since the program warned of the starting surface, the surface with 1 I on its Cu atom and 1 Cl fewer, the surface without its Cu atom and 2 Cl and CuCl₂ (lower energy magnetic state, changed orbitals)."], "states": {"about": "All of these are r²SCAN+rVV10's, unless a key names another method. An atom's number is its place in the cell, and a bonded neighbour is any atom within about 1.3 times the sum of the covalent radii. Atoms' moments are Hirshfeld's. A slab's gap and edges are those of the whole thin slab at its k-points, surface states and underside included, so they aren't the material's own. Where a molecule has no bound empty level, its LUMO is a state of its box. The dipole is the whole cell's, and is positive where its positive end is on top. Numbers differ from state to state. Positions are those of the reacting atom, its ligands and their bonded neighbours, or of the atoms around a vacancy, with the vacuum along +z.", "each": [{"state": "the starting surface", "formula": "Cu₃₀Cl₆₀", "bonded_neighbours_Å": {"Cu22": "Cl46 2.28, Cl54 2.28, Cl73 2.28, Cl81 2.28"}, "bonds_that_tie_it_to_the_surface_Å": {"Cu22": [2.28, 2.28, 2.28, 2.28]}, "bader_charges_e": {"Cu22": 1.01}, "moments_muB": {"cell": 30.0, "Cu22": 0.58, "sizes on the other Cu": "0.58 to 0.58"}, "gap_eV": {"r²SCAN+rVV10": 0.87, "HSE06-D3(BJ)": 2.53}, "band_edges_from_the_vacuum_eV": {"r²SCAN+rVV10": {"highest_filled": -7.12, "lowest_empty": -6.25}, "HSE06-D3(BJ)": {"highest_filled": -7.99, "lowest_empty": -5.46}}, "dipole_e_Å": 0.0, "positions_Å": "Cu22 5.84 7.99 13.11; Cl46 7.50 8.77 11.75; Cl54 5.40 6.21 11.75; Cl73 6.27 9.77 14.47; Cl81 4.18 7.21 14.47"}, {"state": "the surface with 1 I on its Cu atom and 1 Cl fewer", "formula": "Cu₃₀ICl₅₉", "other_starts_relaxed_by_dft_lie_higher_by_eV": [0.11, 0.11, 0.11], "bonded_neighbours_Å": {"Cu22": "Cl72 2.26, Cl80 2.27, Cl46 2.30, I90 2.60"}, "bonds_that_tie_it_to_the_surface_Å": {"Cu22": [2.26, 2.27, 2.3]}, "ligands'_bonds_to_metal_atoms_Å": ["I: I90–Cu22 2.60, I90–Cu25 2.60"], "rise_from_its_starting_place_Å": 0.12, "bader_charges_e": {"Cu22": 0.91, "I90": -0.21}, "moments_muB": {"cell": 30.0, "Cu22": 0.52, "I90": 0.38, "sizes on the other Cu": "0.52 to 0.58"}, "gap_eV": {"r²SCAN+rVV10": 0.65, "HSE06-D3(BJ)": 2.18}, "band_edges_from_the_vacuum_eV": {"r²SCAN+rVV10": {"highest_filled": -6.8, "lowest_empty": -6.15}, "HSE06-D3(BJ)": {"highest_filled": -7.54, "lowest_empty": -5.37}}, "dipole_e_Å": 0.11, "positions_Å": "Cu22 5.89 8.05 13.23; Cu25 3.71 5.38 13.23; Cl46 7.49 8.78 11.76; Cl72 6.31 9.87 14.49; Cl80 5.34 6.27 11.92; I90 4.17 7.23 15.00"}, {"state": "HI", "formula": "HI", "bonded_neighbours_Å": {"H1": "I2 1.61"}, "bader_charges_e": {"H1": -0.06, "I2": 0.06}}, {"state": "HCl", "formula": "HCl", "bonded_neighbours_Å": {"H1": "Cl2 1.28"}, "bader_charges_e": {"H1": 0.29, "Cl2": -0.29}}, {"state": "the surface without its Cu atom and 2 Cl", "formula": "Cu₂₉Cl₅₈", "other_starts_relaxed_by_dft_lie_higher_by_eV": [0.18, 0.59], "bonded_neighbours_Å": {"Cl53": "Cu24 2.13, Cu10 2.65", "Cl45": "Cu18 2.13, Cu6 2.65", "Cu24": "Cl53 2.13, Cl84 2.23, Cl61 2.26, Cl81 2.55", "Cu18": "Cl45 2.13, Cl69 2.23, Cl39 2.26, Cl70 2.55", "Cu10": "Cl54 2.27, Cl51 2.28, Cl62 2.29, Cl59 2.32, Cl53 2.65", "Cu6": "Cl54 2.27, Cl51 2.28, Cl46 2.29, Cl43 2.32, Cl45 2.65"}, "moments_muB": {"cell": 29.0, "sizes on the other Cu": "0.57 to 0.59"}, "gap_eV": {"r²SCAN+rVV10": 0.5, "HSE06-D3(BJ)": 2.05}, "dipole_e_Å": 0.07, "positions_Å": "Cu6 9.26 7.32 13.03; Cu10 7.19 4.78 13.03; Cu18 7.91 10.75 12.78; Cu24 3.55 5.42 12.78; Cl45 7.45 8.87 11.88; Cl53 5.30 6.25 11.88"}, {"state": "CuClI", "formula": "CuICl", "bonded_neighbours_Å": {"Cu1": "Cl2 2.05, I3 2.34"}, "bader_charges_e": {"Cu1": 0.67, "Cl2": -0.48, "I3": -0.19}, "moments_muB": {"molecule": 1.0, "Cu1": 0.4, "I3": 0.4, "Cl2": 0.21}, "homo_lumo_gap_eV": {"r²SCAN+rVV10": 0.33, "HSE06-D3(BJ)": 1.49}, "positions_Å": "Cu1 7.93 8.03 8.12; Cl2 6.90 8.41 9.84; I3 9.12 7.59 6.15"}, {"state": "CuCl₂", "formula": "CuCl₂", "bonded_neighbours_Å": {"Cu1": "Cl2 2.03, Cl3 2.03"}, "bader_charges_e": {"Cu1": 0.87, "Cl3": -0.43}, "moments_muB": {"molecule": 1.0, "Cu1": 0.49, "Cl2": 0.26, "Cl3": 0.26}}]}, "run_times": ["r²SCAN+rVV10 relaxation in our DFT code, with the learned potential PET-MAD choosing the steps, 12 runs (87 to 90 atoms): 189 to 583 s each on 16 vCPUs (AMD EPYC, Intel Xeon).", "r²SCAN+rVV10 single point in our DFT code, with a search for lower electronic states, 12 runs (87 to 90 atoms): 120 to 259 s each on 16 vCPUs (AMD EPYC).", "search for low forms with the learned potential PET-MAD and D3(BJ), 5 runs (87 to 90 atoms): 956 to 1,837 s each on 16 vCPUs (AMD EPYC).", "search for low forms with the learned potential PET-MAD and D3(BJ) (90 atoms): 885 s on 32 vCPUs (Intel Xeon).", "rev-vdW-DF2 single point in our DFT code, with a search for lower electronic states, 4 runs (87 to 90 atoms): 92 to 358 s each on 16 vCPUs (AMD EPYC).", "RPBE single point in our DFT code, with a search for lower electronic states, 4 runs (87 to 90 atoms): 75 to 179 s each on 16 vCPUs (AMD EPYC).", "HSE06-D3(BJ) single point in our DFT code, with a search for lower electronic states, 3 runs (87 to 90 atoms): 19 to 24 s each on one H200.", "anneals by molecular dynamics, and relaxations with a learned potential, and not DFT, 3 runs (87 to 90 atoms): 73 to 106 s each on one shared H100.", "HSE06-D3(BJ) single point in our DFT code, with a search for lower electronic states (90 atoms): 1,495 s on 16 vCPUs (Intel Xeon).", "search for a molecule's low forms with the learned potential OrbMol-v2, 4 runs (2 to 3 atoms): 9 to 11 s each on 8 vCPUs (AMD EPYC, Intel Xeon).", "r²SCAN+rVV10 relaxation of a molecule in our DFT code, with the learned potential OrbMol-v2 choosing the steps, 4 runs (2 to 3 atoms): 12 to 885 s each on 16 vCPUs (AMD EPYC, Intel Xeon).", "r²SCAN+rVV10 single point of a molecule in our DFT code, with a search for lower electronic states, 4 runs (2 to 3 atoms): 37 to 558 s each on 8 vCPUs (AMD EPYC, AMD EPYC 9755).", "rev-vdW-DF2 single point of a molecule in our DFT code, with a search for lower electronic states, 4 runs (2 to 3 atoms): 21 to 119 s each on 8 vCPUs (AMD EPYC, AMD EPYC 9755).", "RPBE single point of a molecule in our DFT code, with a search for lower electronic states, 4 runs (2 to 3 atoms): 9 to 86 s each on 8 vCPUs (AMD EPYC, AMD EPYC 9755).", "HSE06-D3(BJ) single point of a molecule in our DFT code, with a search for lower electronic states, 2 runs (2 atoms): 17 to 23 s each on 8 vCPUs (AMD EPYC).", "ωB97M-V single point of a molecule in our DFT code, with a search for lower electronic states, 2 runs (2 atoms): 60 to 90 s each on 8 vCPUs (AMD EPYC).", "HSE06-D3(BJ) single point of a molecule in our DFT code, with a search for lower electronic states (3 atoms): 246 s on 16 vCPUs (Intel Xeon).", "ωB97M-V single point of a molecule in our DFT code, with a search for lower electronic states (3 atoms): 146 s on 16 vCPUs (Intel Xeon 6975P-C).", "HSE06-D3(BJ) single point of a molecule in our DFT code, with a search for lower electronic states (3 atoms): 17 s on one H200.", "ωB97M-V single point of a molecule in our DFT code, with a search for lower electronic states (3 atoms): 19 s on one H200.", "r²SCAN+rVV10 single point of the bulk crystal in our DFT code, with a search for lower electronic states (3 atoms): 8 s on 16 vCPUs (AMD EPYC).", "rev-vdW-DF2 single point of the bulk crystal in our DFT code, with a search for lower electronic states (3 atoms): 7 s on 16 vCPUs (AMD EPYC).", "RPBE single point of the bulk crystal in our DFT code, with a search for lower electronic states (3 atoms): 7 s on 16 vCPUs (AMD EPYC).", "HSE06-D3(BJ) single point of the bulk crystal in our DFT code, with a search for lower electronic states (3 atoms): 12 s on one H100."]}